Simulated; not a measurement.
{"formula": "TiPt8", "space_group": "I4/mmm", "property": "vacancy", "of": {"defect": "Pt vacancy", "site": ["Pt", "8h", 0.3382, 0.3382, 0], "charge": 0}, "method": {"name": "r²SCAN supercell, relaxed in a fixed cell", "program": "dft", "known_error": "In 25 pure metals the vacancy's energy was 0.3 eV from the measured one on average and up to 1.1 eV off; no alloy or metallic compound was checked, and of magnetic compounds only two oxides, whose O vacancies were 0.3 and 0.9 eV too high."}, "notes": ["It is in a supercell of 72 atoms that repeats every 11.4 Å.", "In the compound the chemical potential of Pt is at most its element's, and wherever it is lower, the vacancy costs less by as much.", "An element's sites are numbered in the order in which the structure lists them.", "The values leave out spin–orbit coupling."], "values": {"formation_energy_with_its_atom_put_in_its_element_eV": 0.98, "the_same_with_no_atom_moved_eV": 1.33, "element_as": "fcc Pt (space group Fm-3m)", "change_of_net_moment_muB": 0.0}, "structure": {"cell": {"a": 8.354, "c": 3.908}, "sites": [["Ti", "2a", 0, 0, 0], ["Pt", "8h", 0.3382, 0.3382, 0], ["Pt", "8i", 0.329, 0, 0]], "relaxed_in": "r²SCAN", "starting_structure": "a measured one from the Crystallography Open Database"}, "ground_state": {"method": "r²SCAN", "program": "dft", "energy_above_hull_meV_per_atom": 0, "magnetic_order": "none"}, "notes_on_the_results": {"notes": ["Of the sites that DFT relaxed, the cheapest is Pt1.", "Relaxing moves the nearest atoms: 10 Pt by 0.07 Å inwards on average; 2 Ti by 0.05 Å inwards on average.", "A learned potential (PET-OMat) gave DFT its first guesses, and found no other low minimum by pushing the atoms around this vacancy. Also relaxed: Pt2, 0.47 eV higher (its largest move is Pt's 0.11 Å)."]}, "run_times": {"this_property": ["The learned potential PET-OMat, relaxations of a supercell with a vacancy (71 atoms, 2 defect positions): 37 s on 16 vCPUs (AMD EPYC).", "r²SCAN relaxation in a fixed cell, 3 runs (16 k-points, 4 steps): from 59 s to 67 s (both of those: 71 atoms) on 16 vCPUs (AMD EPYC), summing to 3.1 min.", "r²SCAN single point, 8 runs: from 47 s (71 atoms, 16 k-points) to 3.0 min (71 atoms, 5×5×5 k-mesh) on 16 vCPUs, summing to 14 min.", "r²SCAN single point (9 atoms, 128 k-points): 18 s on 4 vCPUs (AMD EPYC).", "Together these used 4.8 vCPU-hours.", "Its runs, timed or not, include those on the perfect crystal, but not any shared ones behind its element's energy."]}}